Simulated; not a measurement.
{"material": "amorphous SiO₂/largely crystalline HfO₂ with an oxide layer of 75% Ti and 25% Ce", "family": "dipole layers between amorphous silica and largely crystalline hafnia", "design": {"dopant": "Ti", "codopant": "Ce", "share": 25}, "added_cations_1e14_per_cm2": {"Ce": 1.81, "Ti": 5.44}, "method": "Learned potentials made this structure. NEP89 quenched the two films, and PET-MAD relaxed them, and then, with every mass set to 25 u, melted the middle of the stack at 5000 K, held it at 3200 K for 4.5 ps, cooled it to 1400 K in 9 ps and then to 100 K, and relaxed it. r²SCAN at 500 eV (PAW, Γ point, dipole correction) then relaxed it for up to 12 steps, towards 0.12 eV/Å. Atoms tagged 0 stayed where the potentials put them, and those tagged 2 moved as one body. The undoped stacks' and crystalline oxides' values were calculated beforehand in the DFT code, with the same PAW files. A threshold shift is the vacuum step of a blank, which is the same stack with a layer of HfO₂, less this stack's.", "check_against_measurements": "This method missed its check: for six elements, differences between mean shifts were 0.32 V off, where 0.25 was allowed and predicting no change gives 0.44. That supports a large change's direction, and not its size. The other quantities are unchecked. No measured shift was compared for Ce. Measured with Ti alone, in other stacks: about +0.25 V for 1 nm of its oxide (Maeng et al., Applied Physics Letters 96, 082905, 2010).", "limits": "There is no silicon channel, gate metal or fixed charge, and the layer was put at the interface by hand. The potentials have no explicit long-range electrostatics. PET-MAD's energies favour large dipoles more than r²SCAN's do, so it probably exaggerates differences between layers. The slab's free faces can set its gap. The melt's height is fixed by an assumed volume for each oxide, which the added thickness mostly repeats.", "note": "This is one small glass. Its step scatters from glass to glass by 0.6 to 1.2 V, depending on the layer, so only the mean of many is a prediction. A state's shares are as the DFT code divides it among the atoms, and another division would give other shares.", "zero_of_the_shifts": "The blank only adds HfO₂ to HfO₂, which should shift nothing, yet its vacuum step lies 0.26 ± 0.05 V from that of the stack with no layer, for an unknown cause. So the zero of these shifts is unsure by about that much, and those from the blank were mostly more negative than the measured ones.", "threshold_shift_of_all_cells_V": {"mean": -0.278, "standard_error": 0.061, "cells": 122, "mean_from_the_stack_with_no_layer": -0.015}, "r2SCAN": {"vacuum_step_hafnia_less_silica_eV": -1.357, "slab_gap_eV": 1.4, "highest_filled_state_shares": {"Si": 0.0, "O": 0.95, "Hf": 0.04, "Ti": 0.0, "Ce": 0.0}, "lowest_empty_state_shares": {"Si": 0.0, "O": 0.04, "Hf": 0.0, "Ti": 0.0, "Ce": 0.96}, "threshold_shift_V": -0.259, "largest_force_left_eV_per_angstrom": 0.077, "dopants": {"Ce": {"effective_coordination_number": 5.93, "oxygen_bond_angstrom": 2.297, "share_of_its_oxygens_on_Si": 0.17, "share_of_its_oxygens_on_Hf": 0.58}, "Ti": {"effective_coordination_number": 4.55, "oxygen_bond_angstrom": 1.886, "share_of_its_oxygens_on_Si": 0.27, "share_of_its_oxygens_on_Hf": 0.55}}, "Si_O_Si_bridges": 42, "oxygens_on_one_Si": 12, "O_O_bonds": 0}, "structure_from_the_learned_potentials": {"cell_angstrom": [10.5, 10.5, 29.0], "elements": "Si O Si O O O O O O Si O O O O Si Si O Si O Si O O O O Si O Si Si O O Si O O Si Si Si O O O Si O Si O O O Si Si Si Si O O O O O O O O O O O Si Si O O Si O O Si O O O O Hf O O O O O O O O O O O Hf Hf Hf O Hf O O O O O Hf Hf O O Hf O Hf O O O Hf O O O O Hf Hf O O Hf O O O O Hf Hf O O Hf Hf O O Hf O O Hf O O O Hf Hf O O O Hf O Hf O Hf O Ti O Ti O Ti O O O O O Ti O O Ce Ti O Ce O O Ti O O O O", "tags": "111010101100101011100001100001100000100110101101111001101110001000011100111121222112111212221112212122221211222122212111211211122111122112212222111111111111111111111111", "positions_angstrom": [[6.177, 9.749, 10.875], [10.431, 1.117, 10.375], [0.432, 6.658, 10.474], [9.895, 1.526, 6.198], [9.414, 1.833, 17.395], [2.95, 8.216, 5.476], [5.386, 8.674, 9.943], [3.954, 6.67, 8.901], [8.87, 3.144, 11.218], [9.805, 1.895, 11.69], [7.539, 0.433, 5.43], [5.524, 9.154, 5.401], [3.565, 6.902, 12.659], [8.316, 4.594, 7.842], [8.961, 0.099, 14.007], [4.426, 3.384, 8.724], [5.759, 5.472, 13.779], [6.981, 5.247, 8.63], [1.916, 2.763, 10.327], [0.412, 2.685, 6.741], [1.203, 8.597, 7.388], [1.874, 0.763, 8.366], [1.94, 2.366, 6.325], [6.416, 6.78, 8.281], [2.157, 6.149, 12.831], [10.326, 4.081, 6.176], [7.068, 9.426, 5.871], [8.041, 10.284, 8.471], [0.317, 2.795, 8.37], [6.414, 8.95, 12.254], [4.758, 2.079, 11.645], [9.375, 7.399, 7.422], [2.1, 6.208, 6.97], [9.219, 7.242, 5.804], [4.06, 9.236, 6.131], [2.875, 1.327, 7.176], [7.145, 7.299, 14.844], [3.12, 4.274, 8.396], [8.546, 5.795, 5.479], [8.555, 4.737, 11.164], [5.335, 0.617, 11.223], [1.636, 7.568, 6.198], [10.33, 8.282, 16.269], [5.764, 4.244, 8.371], [7.314, 5.124, 10.21], [10.198, 4.97, 16.139], [8.265, 1.59, 6.307], [5.097, 7.774, 8.641], [1.999, 3.011, 11.937], [4.665, 2.972, 10.288], [7.519, 10.155, 9.994], [0.289, 7.352, 5.271], [3.415, 0.221, 6.132], [0.99, 5.651, 16.788], [0.982, 6.951, 11.98], [9.588, 9.929, 8.135], [0.105, 3.581, 15.471], [5.608, 2.804, 12.855], [1.079, 8.352, 19.583], [7.849, 1.303, 7.885], [10.303, 8.498, 8.185], [2.657, 5.803, 8.445], [1.577, 5.982, 9.592], [7.112, 9.356, 7.503], [8.732, 4.411, 6.298], [4.313, 8.902, 7.682], [8.168, 8.371, 5.27], [1.034, 1.783, 9.38], [2.214, 4.57, 12.38], [10.462, 8.021, 9.731], [4.19, 2.051, 7.821], [7.878, 3.098, 5.805], [2.703, 1.627, 19.558], [4.377, 2.889, 19.287], [4.382, 8.044, 19.262], [7.221, 3.91, 15.128], [0.81, 4.195, 23.729], [6.162, 6.879, 17.613], [4.312, 4.196, 23.729], [0.811, 9.444, 23.73], [9.563, 1.786, 21.72], [4.322, 0.513, 20.026], [9.336, 6.005, 15.203], [7.812, 9.443, 23.729], [5.82, 0.46, 15.764], [4.598, 8.366, 17.323], [6.062, 6.719, 19.623], [4.313, 9.444, 23.729], [2.593, 6.822, 19.452], [6.062, 9.761, 21.91], [6.06, 1.788, 21.72], [9.563, 9.761, 21.909], [7.45, 8.252, 19.541], [6.49, 1.372, 17.579], [4.078, 3.63, 17.356], [2.561, 8.294, 23.3], [4.308, 7.004, 23.667], [2.43, 7.817, 17.51], [9.563, 3.044, 23.302], [1.587, 6.388, 14.361], [4.312, 5.629, 22.199], [7.814, 4.195, 23.73], [7.814, 7.002, 23.67], [4.313, 1.754, 23.676], [9.385, 8.352, 19.924], [2.562, 4.513, 21.911], [6.399, 9.247, 16.73], [9.666, 9.743, 18.51], [9.563, 4.508, 21.907], [6.062, 3.044, 23.303], [9.563, 8.293, 23.301], [7.782, 0.549, 20.132], [0.812, 7.002, 23.674], [4.313, 0.382, 22.204], [2.556, 7.04, 21.716], [4.305, 5.758, 20.172], [0.813, 1.753, 23.675], [7.81, 2.956, 19.228], [9.602, 4.935, 19.376], [0.634, 1.803, 16.201], [2.564, 1.791, 21.721], [9.086, 4.63, 17.361], [9.527, 1.478, 19.384], [2.562, 3.046, 23.304], [0.877, 5.71, 20.073], [2.344, 2.425, 17.72], [7.599, 3.116, 17.175], [6.063, 4.512, 21.911], [6.063, 7.037, 21.718], [6.108, 1.696, 19.568], [7.778, 5.585, 20.119], [8.951, 0.853, 12.554], [5.989, 4.14, 17.582], [7.813, 0.379, 22.202], [0.812, 5.631, 22.2], [0.896, 0.725, 20.044], [3.694, 4.6, 15.449], [7.812, 1.752, 23.672], [0.814, 0.381, 22.203], [9.503, 6.953, 18.522], [7.814, 5.628, 22.2], [9.565, 7.037, 21.718], [6.062, 8.294, 23.3], [2.563, 9.765, 21.912], [0.813, 8.942, 17.767], [0.583, 2.485, 12.531], [0.286, 8.03, 14.527], [1.677, 9.095, 14.501], [7.626, 5.6, 14.28], [9.418, 9.017, 13.792], [1.46, 10.434, 17.026], [4.056, 7.37, 15.617], [7.494, 0.305, 14.696], [2.319, 1.408, 15.041], [2.835, 10.31, 15.372], [4.516, 10.016, 14.429], [9.803, 5.537, 10.55], [5.21, 7.843, 13.655], [2.724, 6.059, 16.11], [3.294, 5.458, 17.842], [8.018, 7.823, 16.948], [0.004, 3.213, 19.486], [4.063, 10.277, 16.885], [5.402, 3.757, 14.403], [10.078, 0.773, 14.932], [5.015, 2.405, 15.683], [3.269, 2.085, 12.341], [8.288, 5.328, 12.64]]}, "structure_after_r2SCAN": {"cell_angstrom": [10.5, 10.5, 29.0], "elements": "Si O Si O O O O O O Si O O O O Si Si O Si O Si O O O O Si O Si Si O O Si O O Si Si Si O O O Si O Si O O O Si Si Si Si O O O O O O O O O O O Si Si O O Si O O Si O O O O Hf O O O O O O O O O O O Hf Hf Hf O Hf O O O O O Hf Hf O O Hf O Hf O O O Hf O O O O Hf Hf O O Hf O O O O Hf Hf O O Hf Hf O O Hf O O Hf O O O Hf Hf O O O Hf O Hf O Hf O Ti O Ti O Ti O O O O O Ti O O Ce Ti O Ce O O Ti O O O O", "tags": "111010101100101011100001100001100000100110101101111001101110001000011100111121222112111212221112212122221211222122212111211211122111122112212222111111111111111111111111", "positions_angstrom": [[6.214, 9.702, 10.848], [10.438, 1.063, 10.326], [0.437, 6.641, 10.464], [9.895, 1.526, 6.198], [9.593, 1.439, 17.205], [2.95, 8.216, 5.476], [5.405, 8.632, 9.938], [3.954, 6.67, 8.901], [8.889, 3.082, 11.142], [9.823, 1.839, 11.635], [7.539, 0.433, 5.43], [5.524, 9.154, 5.401], [3.671, 6.761, 12.48], [8.316, 4.594, 7.842], [9.112, -0.089, 13.869], [4.426, 3.384, 8.724], [5.894, 5.278, 13.693], [6.982, 5.242, 8.624], [1.955, 2.697, 10.281], [0.412, 2.685, 6.741], [1.203, 8.597, 7.388], [1.874, 0.763, 8.366], [1.94, 2.366, 6.325], [6.42, 6.772, 8.265], [2.27, 6.026, 12.72], [10.326, 4.081, 6.176], [7.068, 9.426, 5.871], [8.041, 10.284, 8.471], [0.317, 2.795, 8.37], [6.512, 8.891, 12.206], [4.775, 1.998, 11.592], [9.375, 7.399, 7.422], [2.1, 6.208, 6.97], [9.219, 7.242, 5.804], [4.06, 9.236, 6.131], [2.875, 1.327, 7.176], [7.316, 7.133, 14.708], [3.12, 4.274, 8.396], [8.546, 5.795, 5.479], [8.604, 4.678, 11.092], [5.331, 0.538, 11.163], [1.636, 7.568, 6.198], [10.542, 7.992, 16.028], [5.764, 4.244, 8.371], [7.33, 5.111, 10.203], [10.368, 4.649, 16.002], [8.265, 1.59, 6.307], [5.099, 7.76, 8.626], [2.035, 2.912, 11.884], [4.685, 2.945, 10.276], [7.549, 10.13, 9.991], [0.289, 7.352, 5.271], [3.415, 0.221, 6.132], [1.171, 5.317, 16.648], [1.009, 6.87, 11.997], [9.588, 9.929, 8.135], [0.31, 3.289, 15.29], [5.677, 2.647, 12.793], [1.269, 7.917, 19.379], [7.849, 1.303, 7.885], [10.303, 8.498, 8.185], [2.657, 5.803, 8.445], [1.612, 5.992, 9.614], [7.112, 9.356, 7.503], [8.732, 4.411, 6.298], [4.313, 8.902, 7.682], [8.168, 8.371, 5.27], [1.029, 1.759, 9.354], [2.288, 4.469, 12.266], [10.466, 8.009, 9.735], [4.19, 2.051, 7.821], [7.878, 3.098, 5.805], [2.918, 1.148, 19.32], [4.571, 2.435, 19.132], [4.606, 7.582, 19.081], [7.33, 3.728, 15.088], [1.05, 3.708, 23.503], [6.377, 6.559, 17.362], [4.551, 3.708, 23.503], [1.051, 8.957, 23.503], [9.803, 1.299, 21.494], [4.562, 0.049, 19.801], [9.441, 5.692, 15.163], [8.051, 8.956, 23.502], [5.979, 0.191, 15.647], [4.821, 8.038, 17.171], [6.291, 6.154, 19.345], [4.552, 8.956, 23.503], [2.825, 6.414, 19.274], [6.302, 9.274, 21.683], [6.3, 1.301, 21.494], [9.802, 9.273, 21.682], [7.701, 7.759, 19.261], [6.698, 1.045, 17.425], [4.287, 3.301, 17.278], [2.8, 7.806, 23.074], [4.548, 6.516, 23.441], [2.643, 7.474, 17.307], [9.802, 2.557, 23.076], [1.767, 6.195, 14.274], [4.552, 5.141, 21.973], [8.053, 3.707, 23.504], [8.054, 6.515, 23.444], [4.553, 1.267, 23.45], [9.649, 7.843, 19.735], [2.801, 4.026, 21.685], [6.577, 8.995, 16.627], [9.829, 9.262, 18.291], [9.802, 4.021, 21.681], [6.302, 2.556, 23.077], [9.802, 7.806, 23.074], [7.994, 0.082, 19.906], [1.051, 6.515, 23.447], [4.553, -0.106, 21.978], [2.796, 6.552, 21.49], [4.538, 5.272, 19.944], [1.052, 1.266, 23.449], [8.058, 2.528, 19.088], [9.868, 4.457, 19.194], [0.822, 1.529, 16.052], [2.803, 1.304, 21.495], [9.316, 4.184, 17.22], [9.733, 1.027, 19.175], [2.801, 2.558, 23.078], [1.123, 5.26, 19.859], [2.559, 2.102, 17.547], [7.748, 2.8, 17.052], [6.303, 4.024, 21.685], [6.302, 6.55, 21.491], [6.329, 1.27, 19.402], [8.029, 5.137, 19.897], [8.988, 0.775, 12.489], [6.203, 3.879, 17.66], [8.053, -0.109, 21.976], [1.051, 5.143, 21.974], [1.118, 0.238, 19.807], [3.904, 4.324, 15.328], [8.051, 1.265, 23.445], [1.053, -0.106, 21.977], [9.741, 6.511, 18.281], [8.054, 5.141, 21.974], [9.805, 6.549, 21.492], [6.301, 7.806, 23.073], [2.802, 9.278, 21.686], [1.024, 8.571, 17.554], [0.604, 2.427, 12.469], [0.464, 7.867, 14.254], [1.857, 8.907, 14.228], [7.758, 5.416, 14.231], [9.551, 8.842, 13.582], [1.636, 10.105, 16.873], [4.252, 7.087, 15.45], [7.685, 0.085, 14.64], [2.535, 1.133, 14.925], [3.014, 10.023, 15.229], [4.693, 9.752, 14.309], [9.838, 5.495, 10.476], [5.38, 7.609, 13.515], [2.882, 5.783, 15.973], [3.464, 5.122, 17.683], [8.242, 7.629, 16.874], [0.27, 2.738, 19.275], [4.233, 9.971, 16.766], [5.52, 3.582, 14.349], [10.306, 0.515, 14.744], [5.245, 2.168, 15.654], [3.294, 1.976, 12.294], [8.419, 5.244, 12.586]]}, "run_times": ["melt and quench of 2 cells with the learned potential PET-MAD, 64 runs (168 atoms): 2,931 to 5,860 s each on 4 vCPUs (AMD EPYC).", "r²SCAN relaxation, 128 runs (168 atoms): 215 to 11,271 s each on 16 vCPUs (AMD EPYC, Intel Xeon).", "HSE06 single point, 4 runs (168 atoms): 455 to 694 s each on 16 vCPUs (AMD EPYC)."]}